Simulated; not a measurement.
{"material": "amorphous SiO₂/largely crystalline HfO₂ with an oxide layer of 50% Sr and 50% Zr", "family": "dipole layers between amorphous silica and largely crystalline hafnia", "design": {"dopant": "Zr", "codopant": "Sr", "share": 50}, "added_cations_1e14_per_cm2": {"Sr": 3.63, "Zr": 3.63}, "method": "Learned potentials made this structure. NEP89 quenched the two films, and PET-MAD relaxed them, and then, with every mass set to 25 u, melted the middle of the stack at 5000 K, held it at 3200 K for 4.5 ps, cooled it to 1400 K in 9 ps and then to 100 K, and relaxed it. r²SCAN at 500 eV (PAW, Γ point, dipole correction) then relaxed it for up to 12 steps, towards 0.12 eV/Å. Atoms tagged 0 stayed where the potentials put them, and those tagged 2 moved as one body. The undoped stacks' and crystalline oxides' values were calculated beforehand in the DFT code, with the same PAW files. A threshold shift is the vacuum step of a blank, which is the same stack with a layer of HfO₂, less this stack's.", "check_against_measurements": "This method missed its check: for six elements, differences between mean shifts were 0.32 V off, where 0.25 was allowed and predicting no change gives 0.44. That supports a large change's direction, and not its size. The other quantities are unchecked. Measured with Sr alone, in other stacks: the most negative of five caps of unknown dose (Kirsch et al., Applied Physics Letters, 2008), whose shifts were 0.25 to 0.6 V in size (Sivasubramani et al., VLSI Symposium 2007). No measured shift was compared for Zr.", "limits": "There is no silicon channel, gate metal or fixed charge, and the layer was put at the interface by hand. The potentials have no explicit long-range electrostatics. PET-MAD's energies favour large dipoles more than r²SCAN's do, so it probably exaggerates differences between layers. The slab's free faces can set its gap. The melt's height is fixed by an assumed volume for each oxide, which the added thickness mostly repeats.", "note": "This is one small glass. Its step scatters from glass to glass by 0.6 to 1.2 V, depending on the layer, so only the mean of many is a prediction. A state's shares are as the DFT code divides it among the atoms, and another division would give other shares.", "zero_of_the_shifts": "The blank only adds HfO₂ to HfO₂, which should shift nothing, yet its vacuum step lies 0.26 ± 0.05 V from that of the stack with no layer, for an unknown cause. So the zero of these shifts is unsure by about that much, and those from the blank were mostly more negative than the measured ones.", "threshold_shift_of_all_cells_V": {"mean": -0.602, "standard_error": 0.078, "cells": 128, "mean_from_the_stack_with_no_layer": -0.338}, "r2SCAN": {"vacuum_step_hafnia_less_silica_eV": 0.389, "slab_gap_eV": 3.479, "highest_filled_state_shares": {"O": 0.96, "Si": 0.0, "Hf": 0.04, "Sr": 0.0, "Zr": 0.0}, "lowest_empty_state_shares": {"O": 0.54, "Si": 0.11, "Hf": 0.01, "Sr": 0.06, "Zr": 0.28}, "threshold_shift_V": -1.665, "largest_force_left_eV_per_angstrom": 0.248, "dopants": {"Sr": {"effective_coordination_number": 5.36, "oxygen_bond_angstrom": 2.577, "share_of_its_oxygens_on_Si": 0.45, "share_of_its_oxygens_on_Hf": 0.65}, "Zr": {"effective_coordination_number": 4.54, "oxygen_bond_angstrom": 2.027, "share_of_its_oxygens_on_Si": 0.53, "share_of_its_oxygens_on_Hf": 0.42}}, "Si_O_Si_bridges": 41, "oxygens_on_one_Si": 14, "O_O_bonds": 0}, "structure_from_the_learned_potentials": {"cell_angstrom": [10.5, 10.5, 29.0], "elements": "O O O O O O Si O Si Si Si O O O O O Si Si Si O O O O O O Si Si Si O O O Si O O O O Si O O O O Si O O O O Si Si O O Si Si O O Si O O O O O Si Si Si Si O O O Si O O O Si O O Hf O O Hf Hf Hf O O O Hf O O O O Hf O O O Hf O O Hf O O O O Hf O Hf O O Hf O O O O O O Hf Hf Hf O Hf Hf O O O Hf Hf O Hf O O O Hf O Hf O O O O O O O O Hf Hf O O Hf Sr O Sr Zr O Zr O O O O Zr O O Sr O Sr Zr O O O", "tags": "01000110010010111010110110011101111010000110111101110000110000011010101022221112112112212212212122211122122221112211111112221112121121212122221111111111111111111111", "positions_angstrom": [[2.609, 7.785, 8.184], [4.797, 5.405, 13.64], [5.663, 5.964, 8.401], [4.306, 8.141, 6.236], [8.296, 1.01, 6.073], [10.325, 0.462, 10.791], [9.08, 3.051, 11.752], [8.242, 5.737, 7.396], [5.286, 4.387, 8.335], [0.644, 4.397, 13.462], [10.488, 8.053, 6.35], [6.395, 3.799, 7.326], [4.036, 1.473, 9.135], [2.153, 3.563, 5.616], [3.133, 5.517, 11.526], [1.345, 9.668, 9.291], [1.634, 5.663, 10.963], [8.825, 5.439, 5.91], [1.291, 8.083, 9.004], [3.838, 4.085, 7.673], [1.643, 9.404, 12.579], [6.997, 6.261, 15.177], [0.274, 1.742, 5.906], [5.182, 3.794, 9.802], [6.03, 7.982, 11.177], [6.728, 1.001, 6.403], [0.624, 3.317, 6.15], [4.949, 9.145, 11.298], [7.854, 7.026, 9.649], [9.716, 3.357, 10.215], [6.477, 1.127, 8.031], [5.298, 0.516, 9.022], [0.543, 5.434, 12.139], [5.534, 10.495, 10.585], [5.117, 0.837, 14.885], [6.797, 8.0, 7.42], [0.527, 3.337, 9.26], [1.538, 8.068, 5.832], [9.853, 0.628, 8.1], [2.889, 5.972, 6.161], [6.051, 10.086, 5.979], [3.028, 8.557, 12.646], [1.285, 1.891, 9.267], [4.785, 4.361, 5.256], [3.671, 1.258, 16.824], [1.662, 4.306, 9.979], [3.686, 0.296, 15.506], [0.449, 0.487, 9.306], [9.567, 6.902, 5.612], [8.097, 4.136, 12.349], [9.026, 0.132, 11.717], [7.635, 7.754, 11.105], [9.976, 4.324, 5.58], [4.895, 9.647, 8.301], [7.15, 6.618, 8.213], [6.222, 2.207, 5.419], [4.552, 9.325, 12.933], [1.174, 7.037, 10.256], [7.487, 4.775, 5.147], [0.604, 3.731, 7.704], [3.409, 4.463, 6.139], [5.507, 8.925, 6.982], [6.265, 3.812, 5.705], [3.65, 4.618, 12.833], [2.691, 7.365, 13.634], [0.049, 7.833, 8.002], [8.114, 7.017, 12.426], [2.859, 7.511, 6.601], [9.666, 10.425, 13.176], [9.984, 9.557, 6.001], [2.27, 4.197, 13.647], [9.77, 0.587, 6.494], [8.904, 3.769, 21.839], [1.911, 9.02, 21.846], [7.154, 10.434, 22.324], [3.654, 1.374, 23.853], [0.164, 5.61, 20.004], [3.434, 9.817, 18.231], [1.901, 1.882, 19.77], [5.406, 2.521, 23.427], [0.186, 8.025, 20.038], [4.295, 3.288, 12.221], [3.66, 9.066, 23.804], [8.919, 1.765, 19.756], [5.641, 2.886, 17.987], [1.907, 6.298, 22.036], [7.157, 6.625, 23.848], [8.641, 3.03, 18.118], [7.156, 5.184, 22.323], [1.907, 3.771, 21.842], [7.041, 7.951, 19.669], [5.409, 3.767, 21.84], [3.655, 10.433, 22.328], [5.482, 5.572, 18.312], [8.906, 9.018, 21.842], [5.118, 2.642, 16.069], [0.157, 6.625, 23.851], [5.404, 1.047, 22.039], [7.156, 1.376, 23.849], [7.262, 5.491, 20.256], [8.11, 7.259, 16.505], [3.7, 9.295, 16.155], [8.905, 2.522, 23.424], [3.657, 3.816, 23.798], [1.805, 8.432, 18.153], [1.908, 7.77, 23.428], [1.906, 1.048, 22.038], [0.155, 1.376, 23.851], [3.658, 6.623, 23.849], [3.962, 4.186, 16.33], [3.475, 8.485, 11.02], [0.118, 2.729, 19.885], [0.156, 10.435, 22.327], [3.656, 5.184, 22.322], [9.001, 6.836, 19.768], [7.173, 0.249, 20.245], [5.404, 1.523, 19.798], [3.633, 4.282, 18.401], [3.826, 2.803, 19.886], [8.907, 0.306, 18.257], [2.055, 3.123, 18.203], [5.407, 7.77, 23.424], [1.906, 2.521, 23.426], [0.155, 9.066, 23.802], [5.389, 6.807, 19.885], [3.625, 0.287, 20.149], [3.988, 8.054, 19.251], [8.906, 1.045, 22.036], [1.938, 6.92, 19.591], [5.404, 9.019, 21.84], [7.276, 9.593, 18.527], [3.602, 5.602, 20.205], [5.407, 6.296, 22.034], [5.474, 0.054, 18.346], [7.154, 9.067, 23.799], [1.707, 0.424, 18.334], [7.156, 3.818, 23.8], [9.04, 8.255, 18.175], [0.153, 3.818, 23.798], [0.156, 5.186, 22.324], [8.907, 7.77, 23.427], [8.907, 6.297, 22.037], [0.07, 0.258, 20.281], [7.157, 4.197, 18.659], [3.685, 6.653, 15.766], [9.126, 8.247, 15.268], [0.13, 4.3, 17.665], [6.815, 4.965, 13.748], [8.533, 5.764, 17.995], [0.146, 9.564, 18.7], [8.253, 9.332, 11.145], [2.277, 5.803, 17.97], [6.565, 3.439, 14.933], [2.381, 1.599, 11.666], [1.248, 0.805, 12.969], [10.437, 5.033, 14.708], [10.461, 2.957, 12.793], [6.89, 9.61, 14.474], [6.763, 8.706, 16.735], [10.371, 7.622, 13.443], [3.48, 2.822, 10.437], [7.078, 2.733, 20.081], [8.298, 1.601, 11.7], [2.394, 0.643, 14.565]]}, "structure_after_r2SCAN": {"cell_angstrom": [10.5, 10.5, 29.0], "elements": "O O O O O O Si O Si Si Si O O O O O Si Si Si O O O O O O Si Si Si O O O Si O O O O Si O O O O Si O O O O Si Si O O Si Si O O Si O O O O O Si Si Si Si O O O Si O O O Si O O Hf O O Hf Hf Hf O O O Hf O O O O Hf O O O Hf O O Hf O O O O Hf O Hf O O Hf O O O O O O Hf Hf Hf O Hf Hf O O O Hf Hf O Hf O O O Hf O Hf O O O O O O O O Hf Hf O O Hf Sr O Sr Zr O Zr O O O O Zr O O Sr O Sr Zr O O O", "tags": "01000110010010111010110110011101111010000110111101110000110000011010101022221112112112212212212122211122122221112211111112221112121121212122221111111111111111111111", "positions_angstrom": [[2.609, 7.785, 8.184], [4.91, 5.575, 13.422], [5.663, 5.964, 8.401], [4.306, 8.141, 6.236], [8.296, 1.01, 6.073], [10.316, 0.523, 10.756], [9.081, 3.118, 11.7], [8.242, 5.737, 7.396], [5.286, 4.387, 8.335], [0.671, 4.482, 13.391], [10.488, 8.053, 6.35], [6.395, 3.799, 7.326], [4.056, 1.503, 9.149], [2.153, 3.563, 5.616], [3.169, 5.569, 11.417], [1.346, 9.692, 9.272], [1.655, 5.7, 10.905], [8.825, 5.439, 5.91], [1.296, 8.112, 8.992], [3.838, 4.085, 7.673], [1.566, 9.515, 12.459], [6.979, 6.69, 15.049], [0.274, 1.742, 5.906], [5.244, 3.815, 9.803], [6.052, 8.073, 11.277], [6.728, 1.001, 6.403], [0.624, 3.317, 6.15], [4.959, 9.235, 11.338], [7.813, 7.067, 9.655], [9.738, 3.369, 10.176], [6.477, 1.127, 8.031], [5.298, 0.522, 9.022], [0.548, 5.468, 12.051], [5.598, 10.535, 10.572], [5.331, 1.315, 14.665], [6.797, 8.0, 7.42], [0.557, 3.34, 9.25], [1.538, 8.068, 5.832], [9.853, 0.628, 8.1], [2.889, 5.972, 6.161], [6.051, 10.086, 5.979], [2.965, 8.69, 12.534], [1.3, 1.896, 9.195], [4.785, 4.361, 5.256], [3.686, 1.793, 16.445], [1.679, 4.339, 9.93], [3.918, 0.709, 15.221], [0.46, 0.513, 9.287], [9.567, 6.902, 5.612], [8.117, 4.219, 12.258], [9.025, 0.208, 11.689], [7.633, 7.791, 11.127], [9.976, 4.324, 5.58], [4.895, 9.647, 8.301], [7.15, 6.618, 8.213], [6.222, 2.207, 5.419], [4.42, 9.499, 12.89], [1.176, 7.086, 10.243], [7.487, 4.775, 5.147], [0.604, 3.731, 7.704], [3.409, 4.463, 6.139], [5.507, 8.925, 6.982], [6.265, 3.812, 5.705], [3.695, 4.741, 12.764], [2.659, 7.464, 13.49], [0.049, 7.833, 8.002], [8.122, 6.955, 12.388], [2.859, 7.511, 6.601], [9.646, 10.682, 13.174], [9.984, 9.557, 6.001], [2.295, 4.306, 13.553], [9.77, 0.587, 6.494], [8.877, 4.524, 21.504], [1.884, 9.775, 21.511], [7.128, 11.188, 21.989], [3.628, 2.129, 23.518], [0.138, 6.311, 19.69], [3.406, 10.472, 17.955], [1.872, 2.569, 19.423], [5.379, 3.276, 23.092], [0.156, 8.729, 19.753], [4.298, 3.357, 12.219], [3.633, 9.82, 23.469], [8.889, 2.47, 19.381], [5.591, 3.541, 17.694], [1.88, 7.053, 21.701], [7.13, 7.379, 23.514], [8.585, 3.707, 17.744], [7.129, 5.938, 21.988], [1.88, 4.525, 21.507], [6.986, 8.637, 19.376], [5.382, 4.522, 21.505], [3.629, 11.188, 21.993], [5.449, 6.286, 17.929], [8.879, 9.772, 21.508], [5.066, 3.216, 15.814], [0.131, 7.379, 23.516], [5.378, 1.801, 21.704], [7.13, 2.13, 23.514], [7.21, 6.188, 19.911], [8.064, 7.912, 16.252], [3.866, 9.777, 15.981], [8.878, 3.276, 23.089], [3.631, 4.57, 23.463], [1.771, 9.116, 17.879], [1.882, 8.524, 23.094], [1.88, 1.802, 21.703], [0.129, 2.13, 23.516], [3.631, 7.377, 23.514], [3.989, 4.818, 16.008], [3.504, 8.572, 10.941], [0.091, 3.443, 19.487], [0.129, 11.189, 21.992], [3.63, 5.938, 21.988], [8.98, 7.524, 19.48], [7.195, 0.995, 19.906], [5.376, 2.249, 19.496], [3.573, 4.978, 18.075], [3.784, 3.52, 19.573], [8.852, 0.99, 17.815], [2.062, 3.759, 17.814], [5.38, 8.525, 23.09], [1.88, 3.275, 23.092], [0.129, 9.821, 23.467], [5.352, 7.471, 19.564], [3.594, 1.011, 19.817], [3.968, 8.747, 18.975], [8.879, 1.8, 21.701], [1.898, 7.603, 19.288], [5.378, 9.773, 21.505], [7.236, 10.272, 18.275], [3.586, 6.293, 19.876], [5.38, 7.05, 21.699], [5.462, 0.744, 18.066], [7.127, 9.821, 23.464], [1.678, 1.097, 18.009], [7.13, 4.572, 23.466], [8.989, 8.935, 17.923], [0.126, 4.572, 23.463], [0.129, 5.94, 21.989], [8.88, 8.525, 23.092], [8.88, 7.052, 21.702], [-0.003, 0.984, 19.925], [7.12, 4.891, 18.312], [4.26, 7.268, 15.457], [9.327, 8.686, 15.106], [0.116, 4.968, 17.33], [6.957, 5.348, 13.602], [8.512, 6.442, 17.697], [0.118, 10.234, 18.39], [8.357, 9.324, 11.175], [2.229, 6.47, 17.682], [6.73, 3.807, 14.819], [2.317, 1.726, 11.54], [1.247, 0.937, 12.89], [10.426, 5.162, 14.592], [10.458, 3.033, 12.759], [7.744, 11.159, 14.843], [6.867, 9.492, 16.375], [10.451, 7.654, 13.39], [3.521, 2.895, 10.446], [7.064, 3.466, 19.75], [8.272, 1.67, 11.634], [2.585, 0.901, 14.282]]}, "run_times": ["melt and quench of 2 cells with the learned potential PET-MAD, 64 runs (164 atoms): 3,184 to 4,962 s each on 4 vCPUs (AMD EPYC, Intel Xeon).", "r²SCAN relaxation, 128 runs (164 atoms): 120 to 1,260 s each on 16 vCPUs (AMD EPYC, Intel Xeon).", "HSE06 single point, 4 runs (164 atoms): 461 to 1,024 s each on 16 vCPUs (AMD EPYC, Intel Xeon)."]}